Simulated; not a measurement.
{"formula": "C2H8Li2N10O3", "space_group": "P-1", "property": "Seebeck coefficient against doping and temperature", "of": {"carriers": "holes"}, "method": {"name": "Boltzmann equation at a constant relaxation time, on HSE06's bands with spin–orbit coupling, as our own script fitted them to its levels and r²SCAN's", "program": "The DFT code and BoltzTraP2 26.3.1", "known_error": "In our only tests with gaps over 1 eV in r²SCAN, on three oxides and TiCoSb, whose gaps reach 2.2 eV, it fell short of all 14 measured coefficients, typically by a third. Our checks add no k-points between the lines that a note describes, so a value can occasionally be off by several times what they show, above all where many bands cross near an edge, as in a supercell."}, "notes": ["Each mass is that of one parabolic band with as many holes and the same conductivity or Seebeck coefficient.", "The values without an axis are for grains of all orientations side by side. In so low a symmetry the axes are the conductivity's principal ones, which are found anew at each doping and temperature.", "While one sign of carrier conducts, the coefficient depends on how the relaxation time changes with energy, and not on its length. The second set of values has scattering in proportion to the density of states, which in doped crystals missed measurements by more, nearly always falling short, and sometimes had the wrong sign.", "The highest power factor is sought among the dopings of 10¹⁷ to 10²¹ per cm³ that give the coefficient the carriers' own sign, and leave the Fermi level within 0.5 eV of the gap.", "Doping only moves the Fermi level in the static crystal's bands, which is crude at 10²¹ per cm³. Phonon drag and polarons are left out, and whether the crystal can be so doped or so heated isn't calculated.", "The remaining notes are on the crystal's structure and ground state.", "The gap in r²SCAN+rVV10 is typically 20 to 30% too narrow, by our tests."], "caution": "Some of these results are doubtful; see the notes after them.", "structure": {"cell": {"a": 6.665, "b": 7.668, "c": 9.929, "alpha": 83.77, "beta": 75.39, "gamma": 66.39}, "sites": [["Li", "2i", 0.0121, 0.361, 0.4263], ["Li", "2i", 0.071, 0.8625, 0.1663], ["C", "2i", 0.2975, 0.1493, 0.1122], ["C", "2i", 0.3192, 0.9457, 0.439], ["O", "2i", 0.1404, 0.5644, 0.7209], ["O", "2i", 0.2213, 0.488, 0.4188], ["O", "2i", 0.321, 0.6122, 0.1452], ["N", "2i", 0.1206, 0.1645, 0.9586], ["N", "2i", 0.1362, 0.0469, 0.6412], ["N", "2i", 0.1587, 0.0993, 0.5068], ["N", "2i", 0.1786, 0.067, 0.0734], ["N", "2i", 0.1996, 0.297, 0.9312], ["N", "2i", 0.2754, 0.8709, 0.6521], ["N", "2i", 0.3155, 0.2923, 0.0258], ["N", "2i", 0.3805, 0.1052, 0.229], ["N", "2i", 0.3922, 0.9326, 0.2958], ["N", "2i", 0.3958, 0.8021, 0.5252], ["H", "2i", 0.1513, 0.4771, 0.8014], ["H", "2i", 0.1977, 0.6582, 0.7341], ["H", "2i", 0.2752, 0.5398, 0.3295], ["H", "2i", 0.3113, 0.5099, 0.0987], ["H", "2i", 0.3568, 0.4, 0.4507], ["H", "2i", 0.4463, 0.6407, 0.0861], ["H", "2i", 0.5074, 0.1458, 0.2328], ["H", "2i", 0.4563, 0.1765, 0.7358]], "relaxed_in": "r²SCAN+rVV10", "starting_structure": "a measured one from the Crystallography Open Database"}, "values": {"net_doping_per_cm3": [1e+18, 1e+19, 1e+20, 1e+21], "seebeck_coefficient_microvolt_per_K": {"300 K": [737, 538, 339, 126], "600 K": [750, 552, 352, 143], "900 K": [779, 580, 382, 181]}, "seebeck_coefficient_with_scattering_by_density_of_states_microvolt_per_K": {"300 K": [756, 558, 358, 148], "600 K": [764, 566, 366, 157], "900 K": [814, 615, 417, 223]}, "seebeck_coefficient_by_axis_microvolt_per_K": {"best conducting": {"300 K": [734, 536, 336, 124], "600 K": [749, 551, 351, 142], "900 K": [780, 581, 382, 185]}, "second": {"300 K": [746, 548, 348, 134], "600 K": [754, 556, 356, 145], "900 K": [780, 582, 382, 176]}, "third": {"300 K": [712, 514, 314, 98], "600 K": [738, 540, 341, 134], "900 K": [763, 565, 366, 163]}}, "conductivity_over_relaxation_time_1e18_per_ohm_m_s": {"300 K": [0.0015, 0.015, 0.15, 1.3], "600 K": [0.00089, 0.0089, 0.087, 0.75], "900 K": [0.00062, 0.0062, 0.062, 0.54]}, "conductivity_over_relaxation_time_by_axis_1e18_per_ohm_m_s": {"best conducting": {"300 K": [0.0027, 0.027, 0.27, 2.3], "600 K": [0.0016, 0.016, 0.16, 1.3], "900 K": [0.0011, 0.011, 0.11, 0.97]}, "second": {"300 K": [0.0015, 0.015, 0.14, 1.3], "600 K": [0.00092, 0.0092, 0.09, 0.78], "900 K": [0.00065, 0.0065, 0.065, 0.56]}, "third": {"300 K": [0.00028, 0.0028, 0.027, 0.21], "600 K": [0.00014, 0.0014, 0.014, 0.11], "900 K": [9.5e-05, 0.00095, 0.0093, 0.079]}}, "fermi_level_below_the_valence_band_top_eV": {"300 K": [-0.19, -0.13, -0.07, 0.0], "600 K": [-0.4, -0.29, -0.17, -0.03], "900 K": [-0.63, -0.45, -0.27, -0.08]}, "conductivity_mass_in_electron_masses": {"300 K": [19, 19, 19, 22], "600 K": [32, 32, 32, 38], "900 K": [45, 45, 46, 52]}, "seebeck_mass_in_electron_masses": {"300 K": [6.6, 6.6, 6.4, 4.8], "600 K": [3.7, 3.6, 3.6, 2.8], "900 K": [3.0, 3.0, 3.0, 2.7]}, "highest_power_factor_over_relaxation_time_1e10_W_per_m_K2_s": {"300 K": 2.6, "600 K": 1.8, "900 K": 1.8}, "doping_at_that_power_factor_per_cm3": {"300 K": 5e+20, "600 K": 5e+20, "900 K": 8e+20}, "seebeck_coefficient_at_that_power_factor_microvolt_per_K": {"300 K": 201, "600 K": 205, "900 K": 201}, "gap_of_these_bands_eV": 5.2}, "ground_state": {"method": "r²SCAN+rVV10", "program": "dft", "energy_above_hull_meV_per_atom": 210, "magnetic_order": "none"}, "notes_on_the_results": {"notes": ["The holes are so heavy that they may hop rather than move in bands, which the calculation assumes.", "The bands are r²SCAN's, corrected by a fit to HSE06's own levels at 37 k-points. Near the edges the fit misses a point that is left out of it by about 1 meV, on average.", "The bands have a gap of 5.20 eV, against a gap of 4.14 eV in r²SCAN with spin–orbit coupling.", "Within 0.3 eV of their top, the valence bands have maxima at the zone-boundary point k = (0, 0, 0.5) (one valley) and at the zone-boundary point k = (0.5, 0.5, 0) (one valley, 0.14 eV lower). Here k is in the reciprocal axes of the conventional cell. Valleys with a barrier of under 15 meV between them count as one. Where two bands cross, the interpolation can make the crossing look like a valley.", "The sums count the calculated bands' states within 1.2 eV of the band edges, with BoltzTraP2's limit on the Fermi function's argument (fd._FD_XMAX) set to 60. For the second set, our script finds the mean squared velocity at each energy in bins of 0.005 meV, on up to eight randomly shifted k-meshes.", "BoltzTraP2 interpolated the bands from 182 k-points that symmetry leaves distinct, and misses further points near the edges by about 1 meV. The crystal's lattice planes lie up to 9.6 Å apart, so each k-point near a band edge was put on a line of 12 across the zone, at right angles to those planes. As a check, the sums were repeated with lines of half as many, and with a Fourier series that is smoother from one line to the next, each time with other random shifts. That changes the given tables of Seebeck coefficients and conductivities by 1% or less, with a coefficient's size taken as at least 86 μV/K and at most 500."]}, "run_times": {"this_property": ["r²SCAN single point, 2 runs (50 atoms): 9 s (24 k-points) and 19 s (90 k-points) on 16 vCPUs (AMD EPYC).", "r²SCAN single point with band energies, 3 runs (50 atoms, 24 k-points): from 13 s (bands at 30 k-points) to 23 s (bands at 114 k-points) on 16 vCPUs (AMD EPYC), summing to 56 s.", "r²SCAN+SOC single point with band energies, 4 runs (50 atoms, 24 k-points): from 26 s (bands at 7 k-points) to 72 s (bands at 40 k-points) on 16 vCPUs (Intel Xeon), summing to 3.1 min.", "Gaussian-process model of a hybrid's correction to the bands, 3 runs: 1 to 2 s each on 4 vCPUs (AMD EPYC), summing to 4 s.", "HSE06+SOC single point with band energies, 4 runs (50 atoms, 12 k-points, light settings): from 93 s (bands at 6 k-points) to 2.4 min (bands at 9 k-points) on 32 vCPUs (Intel Xeon), summing to 7.8 min.", "r²SCAN+SOC single point with band energies, 2 runs (50 atoms, 24 k-points, bands at 71 k-points): 41 s to 2.3 min each on 16 vCPUs (Intel Xeon).", "BoltzTraP2, band interpolation and Boltzmann transport, 3 runs (50 atoms, 8 bands): from 9 s (92 irreducible k-points) to 11 s (182 irreducible k-points) on 4 vCPUs (Intel Xeon), summing to 29 s.", "BoltzTraP2, band interpolation and search for valleys (50 atoms, 8 bands, 46 irreducible k-points): 2 s on 4 vCPUs (Intel Xeon).", "Together these used 6.2 vCPU-hours."]}}